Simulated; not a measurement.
{"formula": "GaAs", "space_group": "F-43m", "property": "point defect", "of": {"defect": "interstitial Mn"}, "method": {"name": "DD-RSH-CAM supercell at one k-point, with the atoms relaxed from where r²SCAN left them after a search in PBEsol, and corrected for its size, with r²SCAN's changes of energy in a larger supercell of 128 atoms", "program": "VASP 6.6.1, with our DFT code for the band gap and the permittivities, and pydefect 0.10.1 for the correction", "known_error": "Only four levels of V to Ni in semiconductors were checked, which were 0.5 eV from measured ones on average and up to 1.2; those tests had no larger supercell and no relaxation in the hybrid. This method failed a later check on impurities of many sorts, though it would have passed without the cases in Ge. It missed 6 of 24 measured levels, and we allowed at most a fifth. With each missed one put at a band edge, it was off by 19% of the gap on average, and a guess of mid-gap by 28%. That leaves out 82 more, which it hadn't settled or hadn't been run for. Of the 17 in hosts other than Ge it missed 3, and was off by 14%, against that guess's 25%."}, "notes": ["Where Mn has a partly filled d or f shell, its levels are less sure, since its starting structures and spins come from semilocal functionals, and a hybrid too can misplace such a shell.", "Only its likeliest places were calculated, so a lower one may have been missed. Only the nearest neighbours are listed, so longer bonds may be left out."], "caution": "Some of these results are doubtful; see the notes after them.", "structure": {"cell": {"a": 5.666}, "sites": [["Ga", "4a", 0, 0, 0], ["As", "4c", 0.25, 0.25, 0.25]], "relaxed_in": "r²SCAN", "starting_structure": "a measured one from the Crystallography Open Database"}, "values": {"host_band_gap_eV": 1.53, "stable_charges": null, "transition_levels": [{"charges": "+2/+1", "above_valence_band_eV": null, "below_conduction_band_eV": null}, {"charges": "+1/0", "above_valence_band_eV": null, "below_conduction_band_eV": null}]}, "ground_state": {"method": "r²SCAN", "program": "our DFT code", "energy_above_hull_meV_per_atom": 0, "magnetic_order": "none"}, "notes_on_the_results": {"notes": ["Charges from +5 to −3 were calculated, in a supercell of 54 atoms whose images lie 12.0 Å apart. There, at one mean-value k-point, away from Γ, VASP relaxed 51 defect structures with PBEsol, and then, with r²SCAN, the best at each charge that the defect held. A relaxation stops, often at its first step in the second functional, once it is predicted to gain under 4 meV more in the first or 8 meV in the second, and that gain is counted. One that runs out of steps may have up to 50 meV left. The size correction (after Kumagai and Oba) uses a static permittivity of 13.6.", "VASP then relaxed the perfect cell and twelve of the defect's structures in DD-RSH-CAM, on the same lattice. The perfect cell's atoms hardly moved. The valence-band top is the perfect cell's highest level, moved by r²SCAN's step from its k-point to the true top, and the gap of 1.5 eV is DD-RSH-CAM's by our DFT code. DD-RSH-CAM's share of exact exchange falls from 100% at short range to 9% at long range, which is the inverse of the crystal's electronic permittivity, and is half way between at 0.4 Å.", "With r²SCAN, VASP also relaxed the states that are stable or nearly so in a larger supercell, of 128 atoms whose images lie 16.0 Å apart, and corrected them likewise. That changed their energies by −0.04 eV at +2, −0.01 eV at +1 and +0.02 eV at 0. DD-RSH-CAM wasn't run in that cell, and its energies at those charges are given the same changes.", "As the Fermi level rises through the gap, the defect's charge seems to go from +2 to +1, then 0. (+2/+1) isn't settled: at a charge of +1, a further electron may well be held like the one before it, but this method can't show by how much. (+1/0) isn't settled: at a charge of +1, a further electron may well be held like the one before it, but this method can't show by how much. It isn't known whether the defect can turn negative.", "Counting from the valence-band top, the study from r²SCAN's energies, in HSE06's gap of 1.4 eV, has (+2/+1) at 1.05 eV; (+1/0) not settled. That puts (+2/+1) 0.31 eV below HSE06's conduction-band bottom.", "At a charge of +2, with five unpaired electrons and 97% of the atoms' spin on one Mn, it has 4 As at 2.54 Å and 6 Ga at 2.94 Å.", "In DD-RSH-CAM some of the charge is in a band at a charge of +5, +4 and +3, so those are left out.", "At a charge of +4 the run of a structure that isn't among the stable ones in r²SCAN didn't finish soundly, and is left out.", "The defect's own relaxation in DD-RSH-CAM gained 0.02 eV at +2, 0.14 eV at +1, 0.13 eV at 0, 0.23 eV at −1, 0.46 eV at −2 and 0.28 eV at −3.", "These further numbers aren't settled. By DD-RSH-CAM's own states, at +5, +4, +3, +2, +1, 0, −1, −2 and −3, (+2/+1) lies 0.24 eV inside the conduction band, and (+1/0) lies 0.42 eV inside the conduction band.", "The functionals r²SCAN and HSE06 agree that this defect can turn positive (a donor level), and that it is stable at a charge of +2, +1 and 0. A level counts here however deep it is, and needn't dope the crystal. Further charges may be stable in each. The defect has no settled list of charges in DD-RSH-CAM. The one level that can be compared is (+2/+1): r²SCAN and HSE06 put it 77% and 96% of the way up their gaps, and differ by 19% of the gap. Levels that aren't settled in r²SCAN, HSE06 or DD-RSH-CAM are left out of this comparison, and the functionals may differ more on those. These results aren't independent: each hybrid starts from r²SCAN's structures and spins and tries no other charge, and r²SCAN takes HSE06's band edges.", "Across a series of dopants between the atoms in this crystal, r²SCAN, HSE06 and DD-RSH-CAM mostly agree on the trend of the levels that all three give as values. Among 16 dopants, 66 pairs of those levels have the same charges and lie at least 5% of the gap apart in some functional, and all three put 65 of these pairs in the same order. That leaves out any level that one of them doesn't settle, on which they may agree less. On whether a dopant can turn positive, negative, both or neither anywhere in the gap, they agree for 18 of the 18 whose stable charges all three give.", "The remaining notes are on the crystal's structure and ground state.", "At its size, the gap in r²SCAN is typically 20 to 40% too narrow, by our tests, and can be under half the real one."]}, "run_times": {"this_property": ["Our DFT code, r²SCAN DFPT permittivity and Born charges with their ground state (2 atoms, 8×8×8 k-mesh, further k-points of its own for the field's response): 8 s on 4 vCPUs (Intel Xeon).", "Our DFT code, RPA@r²SCAN dielectric matrix at one q-point with its ground state (2 atoms, 2×2×2 k-mesh, 408 empty bands, 150 eV screening cutoff): 3 s on 4 vCPUs (Intel Xeon).", "Our DFT code, DD-RSH-CAM single point (2 atoms, 7×7×7 k-mesh): 7 s on 16 vCPUs (Intel Xeon).", "Our DFT code, DD-RSH-CAM's screened stand-in single point with band energies (2 atoms, 7×7×7 k-mesh, bands at 1 k-point): 9 s on 16 vCPUs (Intel Xeon).", "Our DFT code, r²SCAN single point (2 atoms, 6×6×6 k-mesh): 3 s on 4 vCPUs (AMD EPYC).", "Our DFT code, HSE06 single point with band energies (2 atoms, 7×7×7 k-mesh, bands at 1 k-point): 8 s on 16 vCPUs (AMD EPYC).", "Our DFT code, r²SCAN single point with band energies (2 atoms, 7×7×7 k-mesh, bands at 4 k-points): 4 s on 4 vCPUs (AMD EPYC).", "Our DFT code, r²SCAN DFPT Γ-point phonons, permittivity and Born charges with their ground state (2 atoms, 8×8×8 k-mesh, further k-points of its own for the field's response): 16 s on 4 vCPUs (Intel Xeon).", "pydefect, finite-size charge corrections, 73 runs: 2 to 3 s each on 4 vCPUs, summing to 2.7 min.", "Its runs, timed or not, include those on the perfect crystal, and the semilocal search for the defect's structures."]}}